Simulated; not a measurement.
{"formula": "Bi3ScO6", "space_group": "R-3", "property": "point defect", "of": {"defect": "Zr on Sc's site", "site": ["Sc", "3b", 0, 0, 0.5]}, "method": {"name": "r²SCAN supercell at one k-point, searched from several starting structures in PBEsol, corrected for its size, and set against HSE06's band edges", "program": "VASP 6.6.1, with our DFT code for the band edges and the permittivity, and pydefect 0.10.1 for the correction"}, "notes": ["Charges from +1 to −1 were calculated, in a supercell of 60 atoms whose images lie 10.2 Å apart. There, at one mean-value k-point, away from Γ, VASP relaxed eleven defect structures with PBEsol, and then, with r²SCAN, the best at each charge that the defect held. A relaxation stops, often at its first step in the second functional, once it is predicted to gain under 4 meV more in the first or 8 meV in the second, and that gain is counted. One that runs out of steps may have up to 50 meV left. The size correction (after Kumagai and Oba) uses a static permittivity of 19 to 36 by axis. Of two sites it is on the one that is lowest at a charge of +1, by 0.36 eV in PBEsol. Its other charges were started only there, and on another site its levels may differ.", "Only the nearest neighbours are listed, so longer bonds may be left out. In such a compound of Bi, HSE06's gap may be too wide as well as too narrow, and the levels' depths err with it. The edges' error also passes into the formation energies of charged states, and of those with a shallow or localised carrier.", "The remaining notes are on the crystal's structure and ground state.", "With spin–orbit coupling a gap in r²SCAN is usually too narrow, so it needn't be nearer the real one than the gap without."], "caution": "Some of these results are doubtful; see the notes after them.", "values": {"host_band_gap_eV": 3.46, "stable_charges": [1], "further_charges_may_be_stable": true, "transition_levels": [], "formation_energy_with_fermi_level_at_valence_band_top_eV": {"+1": -1.95}, "formation_energy_with_fermi_level_in_mid_gap_eV": -0.22, "growth_for_these_energies": {"favours_the_defect": "most", "chemical_potentials_from_elements_at_0_K_eV": {"Zr": -6.95, "Sc": -6.43}, "in_equilibrium_with": ["the phases into which the crystal would decompose, in its place", "elemental Bi", "solid Bi₂O₃ from the Materials Project", "solid Sc₂O₃ from the Materials Project", "solid ZrO₂ from the Materials Project"]}}, "structure": {"cell": {"a": 10.219, "c": 10.647}, "sites": [["Bi", "18f", 0.0488, 0.2577, 0.2023], ["Sc", "3a", 0, 0, 0], ["Sc", "3b", 0, 0, 0.5], ["O", "18f", 0.0213, 0.1723, 0.8767], ["O", "18f", 0.0533, 0.1965, 0.3928]], "relaxed_in": "r²SCAN", "starting_structure": "a calculated one from the Alexandria database"}, "ground_state": {"method": "r²SCAN", "program": "our DFT code", "energy_above_hull_meV_per_atom": 59, "magnetic_order": "none"}, "notes_on_the_results": {"notes": ["Aligned by the mean electrostatic potential, HSE06's valence-band top lies 0.45 eV below r²SCAN's, and its conduction-band bottom 0.22 eV above r²SCAN's, whose gap is 2.79 eV with the supercell's settings. These values leave out spin–orbit coupling, which narrows the ground state's gap by 0.24 eV. Unless it is said below, a deep level stays put while those edges move, so its depth changes by that edge's shift.", "At a charge of +1, it has 6 O at 2.11 Å, where Sc had 6 O at 2.13 Å. At a charge of −1, it has 6 O at 2.07 to 2.16 Å, where Sc had 6 O at 2.13 Å, and one O atom has moved 0.8 Å off its site.", "These energies put the crystal 59 meV per atom above its competing phases of other formulas, so it is taken as level with them, which narrows the chemical potentials' range or fixes them.", "The following capture's numbers are only for information, and aren't settled, since the energy of one of its two charges isn't. At a charge of 0 the defect can capture a hole from the valence-band top, which frees 3.06 eV. The atoms then move, by 6.5 amu^½ Å in mass-weighted distance, and give 1.23 eV to phonons, so the emission peaks at 1.84 eV. Of that relaxation, 0.26 eV is the correction for the cell's size, mostly for the ions' polarisation beyond it. The motion and its forces are only those within the cell. By the forces that set off that motion, the phonons' mean energy is 35 meV, and so the Huang–Rhys factor is 35. That makes the band 0.49 eV wide at half its height in the cold, and 0.64 eV at 300 K. The two states' parabolas cross 0.69 eV up, which is the classical barrier to capture without light. Any error in HSE06's gap passes into these energies. This capture is at the level (+1/0), 3.06 eV above the valence-band top and 0.40 eV below the conduction-band bottom. That isn't among the levels above, since the state at a charge of 0 misses being stable by 0.19 eV where it comes nearest. In that state the electron traps itself. 51% of its orbital is on one Bi, with 7% on one O nearby. The Bi's 5 bonds to O, of 2.14 to 2.66 Å, change by between −0.08 and +0.62 Å. The Bi moves 0.43 Å relative to those neighbours.", "Where Zr has a partly filled d or f shell, its levels are less sure, since r²SCAN misplaces such a shell. At a charge of −1 the extra electrons spread widely from each of the search's usual starting structures that settled in PBEsol, whose conduction band lies too low. So three distorted starting structures were relaxed again at a k-point where that band lies 0.15 eV higher. The lowest structure that kept those electrons localised was relaxed in r²SCAN at the usual k-point, and kept them there too.", "At a charge of −1, but for the move of the conduction-band bottom to HSE06's, electrons are bound hardly more deeply than in the perfect crystal, if at all, and may lie on the host. So that charge isn't counted. Whether a charge more negative than +1 is stable isn't known, since that turns on an energy that this method can't give.", "These numbers aren't settled, and are only for information. With the Fermi level at the valence-band top, the formation energy came out at 1.12 eV at a charge of 0 and 3.80 eV at −1. Counted from the valence-band top, the runs put the level (+1/−1) at 2.88 eV.", "O₂ is taken as no richer than at 1000 K and 1 bar, and all else is at 0 K. With the Fermi level less than 1.95 eV above the valence-band top its energy is below zero, so it would form until it had pushed the Fermi level back. No growth is in equilibrium with so unstable a crystal. Its own atoms' chemical potentials are on average 0.06 eV higher than those that are used, and one element's may be many times that, which would shift the formation energies, but not the levels.", "The remaining notes are on the crystal's structure and ground state.", "Without spin–orbit coupling, a wide gap in r²SCAN of an oxide of Bi is typically within about 10% of the measured edge of absorption."], "on_the_method": {"known_error": "Twenty donors' levels were 0.15 eV from measured ones on average, but the seven deeper than 0.1 eV were 0.4 off and the worst 1.4; formation energies were 0.5 eV off for Schottky and Frenkel pairs, nearly all in halides, and a like calculation of neutral oxygen vacancies was 0.8 eV off."}}, "run_times": {"this_property": ["Our DFT code, r²SCAN single point (20 atoms, 54 k-points): 15 s on 4 vCPUs (Intel Xeon 6975P-C).", "Our DFT code, HSE06 single point with band energies (20 atoms, 54 k-points, bands at 1 k-point): 1.8 min on 16 vCPUs (AMD EPYC).", "Our DFT code, r²SCAN single point with band energies (20 atoms, 81 k-points, bands at 4 k-points): 17 s on 4 vCPUs (AMD EPYC).", "Our DFT code, r²SCAN DFPT Γ-point phonons, permittivity and Born charges with their ground state (20 atoms, 54 k-points, further k-points of its own for the field's response): 67 s on 16 vCPUs (AMD EPYC).", "pydefect, finite-size charge corrections, 17 runs: 2 to 3 s each on 4 vCPUs (AMD EPYC), summing to 46 s.", "Its runs, timed or not, include those on the perfect crystal, and any on an element, but not those behind its hull of competing phases."]}}